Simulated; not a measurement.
{"material": "amorphous Si₈₃Zr₁₇ oxide", "nominal_atomic_percent": {"O": 66.67, "Si": 27.67, "Zr": 5.67}, "how_its_cells_were_made": "The learned potential PET-MAD-S 1.6 cooled 6 melts of about 101 atoms (starting temperature 4100 to 4500 K) at 89 to 99 K/ps, with its pressure corrected to DFT's, to 45% of their starting temperature, and then to 300 K in a few ps. VASP, in r²SCAN+rVV10 without spin, then relaxed each glass's atoms and volume at 0 K. Springs kept the hot anions from pairing. So fast a quench leaves more disorder than a real glass has, and the composition may really crystallise or unmix.", "cell": "Number 1 of 6. One cell's values scatter about the glass's.", "atoms_in_the_cell": {"O": 68, "Si": 28, "Zr": 6}, "structure": {"method": "A learned potential's quench, last relaxed in r²SCAN+rVV10 by our DFT code.", "cubic_cell_side_angstrom": 11.549, "positions_angstrom": {"O": [[3.88, 3.83, 4.06], [8.29, 5.7, 4.39], [8.06, 10.83, 1.66], [4.83, 5.64, 6.45], [1.51, 3.54, 10.71], [3.05, 7.1, 4.33], [0.87, 0.05, 4.64], [10.12, 9.49, 0.96], [1.33, 9.05, 4.82], [7.94, 1.51, 10.04], [3.55, 9.0, 6.19], [2.51, 6.08, 7.11], [0.65, 5.27, 0.9], [9.18, 8.62, 7.58], [8.5, 10.31, 10.61], [2.82, 1.95, 8.9], [5.42, 8.23, 10.92], [4.49, 6.86, 8.87], [10.68, 1.59, 9.36], [3.65, 9.43, 3.52], [10.39, 5.31, 5.96], [6.13, 11.2, 4.91], [10.43, 5.29, 2.83], [1.25, 9.8, 0.81], [8.8, 11.22, 7.44], [1.27, 3.74, 7.91], [8.11, 6.31, 7.06], [1.69, 6.22, 10.13], [5.58, 2.17, 5.16], [8.39, 4.64, 10.79], [10.61, 2.49, 5.63], [3.34, 3.04, 6.41], [5.52, 10.49, 2.13], [9.09, 6.81, 9.5], [5.26, 7.87, 1.89], [5.32, 1.5, 9.75], [1.24, 10.48, 7.04], [8.3, 3.8, 6.21], [4.6, 9.44, 8.81], [6.26, 0.74, 0.41], [6.73, 1.21, 2.93], [0.79, 0.79, 0.2], [6.88, 7.92, 8.76], [11.53, 8.0, 10.85], [4.11, 11.39, 7.43], [9.27, 3.36, 3.8], [9.78, 6.34, 0.54], [3.2, 1.25, 4.44], [2.18, 0.19, 2.3], [8.22, 9.6, 5.37], [1.66, 8.84, 9.06], [7.66, 8.38, 0.75], [7.91, 4.57, 1.88], [10.61, 10.02, 5.78], [3.26, 11.38, 11.4], [0.08, 7.64, 1.9], [0.06, 6.96, 8.27], [10.93, 10.36, 9.04], [6.11, 8.74, 4.12], [3.81, 4.37, 8.59], [5.99, 9.45, 6.71], [8.1, 1.38, 5.16], [10.94, 5.01, 10.14], [1.74, 11.42, 9.33], [1.26, 4.84, 5.19], [1.01, 2.35, 3.43], [6.41, 6.01, 0.37], [6.41, 3.28, 11.53]], "Si": [[6.55, 1.8, 10.77], [6.64, 9.72, 5.27], [9.23, 9.92, 6.6], [4.0, 5.78, 7.82], [1.91, 11.3, 0.76], [5.12, 9.14, 2.89], [9.55, 5.73, 10.58], [11.54, 8.8, 0.73], [6.65, 0.05, 1.78], [6.62, 1.12, 4.54], [5.39, 8.1, 9.34], [0.62, 10.31, 5.57], [1.81, 0.93, 3.66], [0.89, 4.97, 10.85], [11.04, 6.19, 1.54], [2.84, 3.24, 7.97], [4.5, 9.87, 7.18], [8.75, 5.36, 5.96], [9.03, 2.65, 5.34], [7.23, 4.61, 0.36], [0.86, 7.53, 9.57], [0.91, 10.25, 8.61], [4.02, 2.52, 5.0], [6.24, 7.61, 0.62], [8.32, 7.44, 8.23], [8.57, 9.74, 0.55], [8.83, 4.81, 3.15], [2.9, 8.66, 4.73]], "Zr": [[11.47, 3.69, 4.28], [0.55, 5.42, 7.16], [0.91, 1.72, 10.02], [9.29, 0.13, 9.33], [3.87, 0.21, 9.47], [3.32, 5.38, 5.14]]}}, "density": {"method": "The volume that VASP's r²SCAN+rVV10 gave after the learned potential's quench.", "known_error": "It was 4% from the measured density (root mean square) in 45 oxide glasses and dense films.", "g_per_cm3": 2.61}, "thermal_conductivity": {"method": "Calculated by the harmonic theory of Allen and Feldman, in r²SCAN+rVV10 without spin, by our plane-wave PAW DFT code. That relaxed the cell's atoms again at its volume, to 0.003 eV/Å, and found its force constants by perturbation theory, at 500 eV and Γ. They were interpolated to 4×4×4 wavevectors, with the long-ranged forces of the Born charges. A mode's diffusivity sums its couplings to the others by the heat flux, and we gave that sum's delta function a Gaussian's standard deviation of 1.4 meV, which is four spacings of the lower half of the modes. The modes have Bose–Einstein statistics, and the structure is frozen at every temperature. Anharmonicity, the long free paths of sound waves, any electrons' heat and a film's interfaces are left out.", "known_error": "It usually reads low, and it failed its check on films. For about 55 bulk oxide glasses at room temperature, it gave a median 0.8 of the measured value, and 0.65 to 1.1 for eight in ten. About a quarter of those were measured as diffusivities, which we multiplied by our own heat capacities. For 19 oxide and nitride films the median was 0.8 too, but that range was 0.5 to 1.6, and it predicted the changes between one laboratory's films no better than assuming none. In–Zn and In–Ga–Zn oxides read 0.45 to 0.75, and no oxide of Hf or Zr could be checked. Other temperatures are nearly unchecked, and the cold values can be much lower still, as Si₃N₄'s was at 100 K.", "at_300_k_w_per_m_k": 0.766, "along_x_y_and_z_at_300_k_w_per_m_k": [0.701, 0.796, 0.802], "by_temperature_w_per_m_k": {"100 K": 0.407, "150 K": 0.548, "200 K": 0.644, "250 K": 0.714, "300 K": 0.766, "400 K": 0.838, "500 K": 0.883, "600 K": 0.913}}, "dielectric_response": {"method": "Perturbation theory in r²SCAN+rVV10 by our DFT code, on a shifted 2×2×2 mesh, with the ions' part from the harmonic modes at Γ. One soft mode can dominate that part in a cell.", "known_error": "These weren't themselves checked against measurements. In 356 oxide cells both constants were a median 2% above those of a method in VASP, whose static constant erred by about 25% against measured oxides. That one was 1.6 to 1.8 times too high for five of nine films with much La or Zr, and only 0.4 to 0.6 of the four highest measured constants, those of Nb₂O₅, SrTa₂O₆, LaLuO₃ and a bismuth borate.", "electronic_dielectric_constant": 2.39, "static_dielectric_constant": 4.8, "mean_born_charges_e": {"O": -1.72, "Si": 3.3, "Zr": 4.12}}, "run_times": ["r²SCAN+rVV10 relaxation, perturbation theory with a field and Allen–Feldman sums in our DFT code (102 atoms): 481 s on 16 vCPUs (AMD EPYC)."]}